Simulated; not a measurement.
{"formula": "Nb3Se3S", "space_group": "P6_3/m", "property": "Bader charges", "method": {"name": "r²SCAN, with Bader's analysis of the density", "program": "our DFT code", "known_error": "In our tests on over 100 crystals, our DFT code's and VASP's mean charges of an element differed by 0.01 e in the median, and by about 0.3 e at most, in perchlorates, where our DFT code's match a calculation with all the electrons."}, "notes": ["A Bader charge is not an oxidation state: in a salt it's usually smaller, and in an alloy it also counts how the atoms share the space.", "Our own script averages the atoms' charges, and gives any maximum of the density on a bond between two like atoms of a non-metal or metalloid to those atoms.", "Electrons between the atoms, as in an electride, count as an atom's unless the density has a maximum there."], "structure": {"cell": {"a": 9.945, "c": 3.422}, "sites": [["Nb", "6h", 0.4925, 0.1138, 0.25], ["Se", "6h", 0.3362, 0.2805, 0.25], ["S", "2c", "1/3", "2/3", 0.25]], "relaxed_in": "r²SCAN", "starting_structure": "a calculated one, made by putting other elements into a structure from the Materials Project or the Crystallography Open Database and relaxing it with the learned potential PET-OMat"}, "values": {"mean_charges_e": {"Nb": 1.28, "Se": -0.85, "S": -1.27}, "mean_basin_volumes_Å3": {"Nb": 14.0, "Se": 26.3, "S": 19.5}}, "ground_state": {"method": "r²SCAN", "program": "our DFT code", "energy_above_hull_meV_per_atom": 0, "magnetic_order": "none"}, "notes_on_the_results": {"notes": ["The basins leave out 4% of the cell, where the density is under 0.001 electrons per bohr³."]}, "run_times": {"this_property": ["Our DFT code, r²SCAN single point with Bader charges (14 atoms, 375 k-points): 15 s on 16 vCPUs (AMD EPYC)."]}}